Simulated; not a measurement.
{"formula": "Ir2NiGe", "space_group": "Fmmm", "property": "orbital make-up of the electronic states", "method": {"name": "r²SCAN, with Löwdin's projections of the states", "program": "our DFT code", "known_error": "In our tests on 61 crystals, our DFT code and VASP agreed within 0.05 eV on a centre and 1 point on a share nine times in ten, but another choice of orbitals often changes a share by 10 to 60% of itself, and typically moves a centre by 0.1 eV, or by 0.3 for an early metal's d and 0.7 for a metal's p."}, "notes": ["Our DFT code projects the states on free atoms' orbitals, made orthogonal by Löwdin's method, and our own script averages over energy, so counts and shares are approximate.", "A shell's centre is the mean energy of the middle 80% of its filled states, over all its element's atoms, and its marks are the means around their 10% and 90% points. Its count includes its share of the bonds, so a formally empty shell has one too.", "Energies are from the Fermi level, and states are counted down to −12 eV, or −17 for Ge 4s and Ge 4p. A shell may have gaps between its marks, so its centre is a mean and needn't be a level. Weight in a distant band can pull a mark far out, and the centre too.", "Densities of states are of both spins, and are converged to about 5%, except beside narrow peaks and in dips. Those at the Fermi level are averaged over about 0.1 eV, so beside a steep edge they take in its tail.", "The rest of the states lies in shells that aren't named, such as most elements' outer s, or in no orbital, as between the atoms. Most metals' empty p shells aren't projected on, so their neighbours' counts and shares take in part of that weight.", "These states are calculated without spin–orbit coupling, which would split Ir 5d."], "structure": {"cell": {"a": 6.98, "b": 7.715, "c": 7.851}, "sites": [["Ir", "8f", 0.25, 0.25, 0.25], ["Ir", "8g", 0.1965, 0, 0], ["Ni", "8h", 0, 0.2919, 0], ["Ge", "8i", 0, 0, 0.269]], "relaxed_in": "r²SCAN", "starting_structure": "a calculated one from the Alexandria database"}, "values": {"filled_shells": {"Ir 5d": {"electrons_per_atom": 8.0, "centre_eV": -3.21, "lower_mark_eV": -6.0, "upper_mark_eV": -0.6}, "Ni 3d": {"electrons_per_atom": 8.8, "centre_eV": -2.08, "lower_mark_eV": -4.2, "upper_mark_eV": -0.7}, "Ge 4s": {"electrons_per_atom": 1.4, "centre_eV": -10.04, "lower_mark_eV": -11.9, "upper_mark_eV": -3.0}, "Ge 4p": {"electrons_per_atom": 2.8, "centre_eV": -5.33, "lower_mark_eV": -7.7, "upper_mark_eV": -2.1}}, "states_at_the_fermi_level_per_eV_per_atom": 0.66, "mean_states_per_eV_per_atom_in_ranges_from_the_fermi_level": {"−1.5 to 0 eV": 1.24, "−0.3 to 0 eV": 1.07, "0 to 0.3 eV": 0.5, "0 to 1.5 eV": 0.47}, "shares_at_the_fermi_level_percent": {"Ir 5d": 63, "Ni 3d": 29, "Ge 4s": 2, "Ge 4p": 2, "the rest": 4}, "states_at_the_fermi_level_per_eV_per_atom_of_its_element": {"Ir 5d": 0.83, "Ni 3d": 0.77, "Ge 4s": 0.054, "Ge 4p": 0.047}}, "ground_state": {"method": "r²SCAN", "program": "our DFT code", "energy_above_hull_meV_per_atom": 87, "magnetic_order": "none"}, "notes_on_the_results": {"notes": ["Within 1.5 eV of the Fermi level the density of states, per eV and atom and averaged over about 0.1 eV, is highest (1.91) at −1.45 eV. Within 1.5 eV of the Fermi level it is lowest (0.20) at +0.90 eV.", "The remaining notes are on the crystal's structure and ground state.", "Spin–orbit coupling takes the ground state's density of states at the Fermi level from 0.66 to 0.51 per eV per atom."]}, "run_times": {"this_property": ["Our DFT code, r²SCAN single point with density of states (8 atoms, 9×9×9 k-mesh, 17×17×17 k-mesh for the density of states): 27 s on 16 vCPUs (AMD EPYC)."]}}